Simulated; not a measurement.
{"formula": "Na2HPO3·5H2O", "space_group": "Pmn2_1", "property": "second-order optical susceptibility", "method": {"name": "r²SCAN perturbation theory to third order, for the electrons at low frequency with the ions held, on the structure from r²SCAN+rVV10", "program": "The DFT code, with our own scripts for the figures over directions", "known_error": "In our tests on 17 crystals with gaps over 1.5 eV in r²SCAN, a main entry was typically 15% from the one measured with infrared light and at worst 3 times it, in NaNO₂, and small entries were far rougher."}, "notes": ["The response has local fields but no excitons, and keeps r²SCAN's own gap, which is about 6.1 eV on its k-mesh, though a mesh can miss the band edges.", "d is half of χ⁽²⁾, in Voigt's notation with x, y and z along a, b and c. Symmetry, and Kleinman's at low frequency, gives the entries that aren't listed, and all change sign in the inverted crystal.", "A powder's d is Kurtz and Perry's root mean square over orientations, which ignores phase matching. The largest d is a size, without its sign.", "Miller's ratio is the powder's d over the cube of the mean linear susceptibility.", "The groups that contain hydrogen are held in one orientation here. In a real crystal such groups often turn or are disordered, which can average their share of the effect away.", "The remaining notes are on the crystal's structure and ground state.", "The gap in r²SCAN+rVV10 is typically 20 to 30% too narrow, by our tests."], "structure": {"cell": {"a": 7.061, "b": 6.401, "c": 8.981}, "sites": [["Na", "2a", 0, 0.0076, 0], ["Na", "2a", 0, 0.963, 0.424], ["H", "2a", 0, 0.3972, 0.4972], ["H", "4b", 0.1113, 0.6841, 0.1935], ["H", "4b", 0.1673, 0.9453, 0.7569], ["H", "4b", 0.2169, 0.3454, 0.8977], ["H", "4b", 0.208, 0.7137, 0.7969], ["H", "4b", 0.2517, 0.3651, 0.0683], ["P", "2a", 0, 0.3527, 0.6512], ["O", "2a", 0, 0.1162, 0.6669], ["O", "2a", 0, 0.776, 0.192], ["O", "4b", 0.1796, 0.4557, 0.7141], ["O", "4b", 0.2304, 0.8565, 0.8307], ["O", "4b", 0.2371, 0.2631, 0.9882]], "relaxed_in": "r²SCAN+rVV10", "starting_structure": "a measured one from the Crystallography Open Database"}, "values": {"powder_d_pm_per_V": 0.14, "largest_d_with_pump_and_harmonic_polarised_alike_pm_per_V": 0.24, "light_polarised_for_that_d": "at θ = 55° from z and φ = 0° from x", "d_pm_per_V": {"d31": 0.21, "d32": -0.08, "d33": -0.02}, "refractive_indices_for_light_polarised": {"along a": 1.459, "along b": 1.473, "along c": 1.456}, "miller_ratio_pm_per_V": 0.093}, "measured": ["Measured: refractive index 1.443 (at 589 nm, 298 K)."], "ground_state": {"method": "r²SCAN+rVV10", "program": "dft", "energy_above_hull_meV_per_atom": 10, "magnetic_order": "none"}, "notes_on_the_results": {"notes": ["The remaining notes are on the crystal's structure and ground state.", "Its volume ends 5% smaller than in the measured structure from which it began. The calculation leaves out thermal and zero-point expansion."]}, "run_times": {"this_property": ["r²SCAN DFPT Raman tensors and χ⁽²⁾ with their ground state (44 atoms, 18 k-points, further k-points of its own for the field's response): 99 s on 16 vCPUs (Intel Xeon)."]}}